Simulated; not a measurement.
{"formula": "Cs2ZnHfS4", "space_group": "Fddd", "property": "electric field gradients and quadrupole couplings", "method": {"name": "r²SCAN+rVV10", "program": "dft", "known_error": "In our tests on 74 crystals, 83 quadrupole couplings of various elements lay typically 10% from the measured ones, and within 25% four times in five, though small ones can be far off."}, "notes": ["The gradients are for atoms at rest. Vzz is the tensor's principal value of largest size. A coupling is the size of eQVzz/h, for the isotope's tabulated quadrupole moment Q (Stone, IAEA, INDC(NDS)-0833, 2021).", "Spin–orbit coupling is left out, which can move the gradients at and beside Hf. In our tests it moved some heavy elements' by next to nothing, and Bi's in Bi₂Se₃ by over half.", "The remaining notes are on the crystal's structure and ground state.", "The gap in r²SCAN+rVV10 is typically 20 to 30% too narrow, by our tests."], "values": {"sites": {"Cs": {"Vzz_1e21_V_per_m2": 5.39, "asymmetry": 0.47, "isotope": "133Cs", "quadrupole_coupling_size_MHz": 0.447, "highest_NQR_line_MHz": 0.094}, "Zn": {"Vzz_1e21_V_per_m2": -2.48, "asymmetry": 0.07, "Vzz_axis": "along a", "isotope": "67Zn", "quadrupole_coupling_size_MHz": 7.32, "highest_NQR_line_MHz": 2.2}, "Hf": {"Vzz_1e21_V_per_m2": -8.25, "asymmetry": 0.6, "isotope": "177Hf", "quadrupole_coupling_size_MHz": 672, "highest_NQR_line_MHz": 139}, "S": {"Vzz_1e21_V_per_m2": 6.51, "asymmetry": 0.22, "isotope": "33S", "quadrupole_coupling_size_MHz": 10.9, "highest_NQR_line_MHz": 5.51}}}, "structure": {"origin_choice": 2, "cell": {"a": 5.866, "b": 13.95, "c": 24.883}, "sites": [["Cs", "16g", 0.125, 0.125, 0.4478], ["Zn", "8a", 0.125, 0.125, 0.125], ["Hf", "8b", 0.125, 0.125, 0.625], ["S", "32h", 0.123, 0.2798, 0.3227]], "relaxed_in": "r²SCAN+rVV10", "starting_structure": "a calculated one from the Alexandria database"}, "ground_state": {"method": "r²SCAN+rVV10", "program": "dft", "energy_above_hull_meV_per_atom": 60, "magnetic_order": "none"}, "run_times": {"this_property": ["r²SCAN+rVV10 single point with electric field gradients (16 atoms, 80 k-points): 16 s on 16 vCPUs (Intel Xeon)."]}}